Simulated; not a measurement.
{"formula": "ScTa2O6", "space_group": "P321", "property": "Bader charges", "method": {"name": "r²SCAN, with Bader's analysis of the density", "program": "our DFT code", "known_error": "In our tests on over 100 crystals, our DFT code's and VASP's mean charges of an element differed by 0.01 e in the median, and by about 0.3 e at most, in perchlorates, where our DFT code's match a calculation with all the electrons."}, "notes": ["Sites are numbered by element in the order of the structure's list, and are given only where an element's atoms differ by 0.05 e or more.", "A Bader charge is not an oxidation state: in a salt it's usually smaller, and in an alloy it also counts how the atoms share the space.", "Our own script averages the atoms' charges, and gives any maximum of the density on a bond between two like atoms of a non-metal or metalloid to those atoms.", "Electrons between the atoms, as in an electride, count as an atom's unless the density has a maximum there.", "The values leave out spin–orbit coupling.", "The remaining notes are on the crystal's structure and ground state.", "Without a U, r²SCAN can turn an insulating oxide or halide with moments into a metal.", "r²SCAN can give a metal moments that are too large, or that the real one lacks, and can choose the wrong order."], "values": {"mean_charges_e": {"Sc": 2.06, "Ta": 2.87, "O": -1.3}, "charges_of_unlike_sites_e": {"Ta1": 2.92, "Ta2": 2.82}, "mean_basin_volumes_Å3": {"Sc": 8.4, "Ta": 9.7, "O": 12.7}}, "structure": {"cell": {"a": 8.858, "c": 4.58}, "sites": [["Sc", "1a", 0, 0, 0], ["Sc", "2d", "1/3", "2/3", 0.4942], ["Ta", "3e", 0.6423, 0, 0], ["Ta", "3f", 0.3097, 0, 0.5], ["O", "6g", 0.1006, 0.5382, 0.743], ["O", "6g", 0.1099, 0.8752, 0.7661], ["O", "6g", 0.2066, 0.7778, 0.2619]], "relaxed_in": "r²SCAN", "starting_structure": "a calculated one from the Alexandria database"}, "ground_state": {"method": "r²SCAN", "program": "our DFT code", "energy_above_hull_meV_per_atom": 101, "magnetic_order": "ferromagnetic"}, "notes_on_the_results": {"notes": ["The remaining notes are on the crystal's structure and ground state.", "The ground state's Fermi level lies about 0.5 eV above a gap of about 3.6 eV, with 3 electrons between them for every 27 atoms."]}, "run_times": {"this_property": ["Our DFT code, r²SCAN single point with Bader charges (27 atoms, 360 k-points, spin-polarised): 97 s on 16 vCPUs (AMD EPYC)."]}}